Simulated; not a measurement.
{"series": "MoCp(CO)2(NO)* + O* → MoCp(CO)(NO)* + CO2* (Cp is cyclopentadienyl, C5H5) on Mo(110)", "what_changes": "the layer that covers the face", "about": "These values are gathered from the members' own records, and the series may have further members that aren't given here. A pair of members is compared in the methods that have both. The methods disagree on it if two put it in opposite orders, each by more than any stated margin, and it's otherwise too close to tell if one is within that margin. Signs are counted likewise. A percentage is null where the mean size is within the margin. Agreement between methods doesn't show that they're right.", "quantities": [{"quantity": "the top above the reactants, in eV", "methods_and_checks": ["Plane-wave PAW DFT. rev-vdW-DF2 made the structures and vibrations, from starts that learned potentials proposed, and r²SCAN+rVV10, optB88-vdW and RPBE are single points on those structures. optB88-vdW is close kin to rev-vdW-DF2, so their agreement shows little. RPBE has no dispersion, so it binds large fragments too weakly, to the slab and to each other. A star marks what is adsorbed. Energies are electronic, with no zero-point energy unless they say so. PET-MAD ran with D3 dispersion. A covered cell keeps its whole layer, and no barrier to getting through that is counted. Against 15 barriers of small molecules on Ru, Rh, Ir and NiAl, derived from measurements (three are those of functionals that match molecular beams, one of them RPBE), the mean absolute error was 0.41 eV (46% of the mean size) in rev-vdW-DF2, 0.50 (55%) in r²SCAN+rVV10, 0.35 (39%) in optB88-vdW and 0.16 (18%) in RPBE. On average rev-vdW-DF2 put the 7 from the gas 0.56 eV (77%) too low, the 5 splittings on the surface 0.29 eV (31%) too low and the 3 recombinations 0.28 eV (22%) too high. In rev-vdW-DF2, 29 differences between them of over 0.2 eV (0.87 on average) were 58% off, and 86% had the right sign. So rev-vdW-DF2 missed our pass mark (0.2 eV and 25%, with differences under 50% off and 85% right in sign). RPBE met it. Trends between faces are barely tested. No measured case had a halogen, a precursor or a large ligand, or was on Mo or a silicide. That check is of clean faces. Among spectators only two values were checked, water's binding among O on Ru and CO's barrier to burning among O on Rh (with 0.44 of a layer, against the measured 0.5), and the mean absolute error was 0.18 eV (20% of the mean size) in rev-vdW-DF2, 0.33 (37%) in r²SCAN+rVV10, 0.18 (21%) in optB88-vdW and 0.27 (30%) in RPBE. These are too few for a pass."], "members": [{"member": "none", "note": "On the lowest proposed path DFT couldn't converge this step's saddle, so the barrier is only an estimate, which may be too high or too low.", "rev-vdW-DF2": 2.23, "r²SCAN+rVV10": 2.36, "optB88-vdW": 2.26, "RPBE": 2.47}, {"member": "O*, 8 in the cell, or 4.6 a nm²", "note": "Its own record lists doubts.", "rev-vdW-DF2": 3.13, "r²SCAN+rVV10": 3.26, "optB88-vdW": 3.1, "RPBE": 3.09}, {"member": "O*, 20 in the cell, or 11.4 a nm²", "note": "Its own record lists doubts. ", "rev-vdW-DF2": 2.15, "r²SCAN+rVV10": 2.29, "optB88-vdW": 2.04}]}]}